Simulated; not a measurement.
{"formula": "NaTl3VCl6", "space_group": "R-3m", "property": "band gap", "method": {"name": "HSE06, without phonons or spin–orbit coupling, but for the values that name the coupling", "program": "dft", "known_error": "In our tests on 44 magnetic insulators of 3d metals, HSE06 missed the measured gap, mostly an edge of absorption, by 0.7 eV on average, and was usually too wide."}, "notes": ["Whether the gap is direct is judged in the zone of the magnetic cell, which is twice as large as the crystal's primitive cell and folds its bands.", "Excitations within a partly filled d shell can absorb light far below this gap.", "That is with the moments along c, and is only an estimate, since a magnet's band edges may be other states in the two methods.", "The remaining notes are on the crystal's structure and ground state.", "r²SCAN+U+rVV10 can choose the wrong magnetic order, or give one to a crystal that really has none."], "structure": {"cell": {"a": 12.818, "c": 6.722}, "sites": [["Na", "3a", 0, 0, 0], ["Tl", "9e", 0.5, 0, 0], ["V", "3b", 0, 0, 0.5], ["Cl", "18h", 0.091, 0.909, 0.7241]], "relaxed_in": "r²SCAN+U+rVV10 (U = 1 eV on V)", "starting_structure": "a calculated one, made by putting other elements into a structure from the Materials Project or the Crystallography Open Database and relaxing it with the learned potential PET-OMat"}, "values": {"band_gap_eV": 2.7, "gap_type": "direct", "least_direct_gap_eV": 2.7, "band_gap_with_spin_orbit_eV": 2.42, "sizes_of_the_largest_moments_within_atomic_spheres_μB": {"V": 2.5}}, "ground_state": {"method": "r²SCAN+U+rVV10", "program": "dft", "energy_above_hull_meV_per_atom": 68, "band_gap_eV": 1.92, "band_gap_with_spin_orbit_eV": 1.64, "magnetic_order": "antiferromagnetic"}, "notes_on_the_results": {"notes": ["The gap with spin–orbit coupling is HSE06's, less the 0.28 eV that the coupling takes from the gap in r²SCAN+U+rVV10 on this structure."]}, "run_times": {"this_property": ["HSE06 single point with band energies (22 atoms, 3×3×3 k-mesh, bands at 3 k-points, spin-polarised): 74 s on 32 vCPUs (Intel Xeon)."]}}